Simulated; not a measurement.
{"formula": "Rb2Au2Pb", "space_group": "C2/c", "property": "Bader charges", "method": {"name": "r²SCAN, with Bader's analysis of the density", "program": "our DFT code", "known_error": "In our tests on over 100 crystals, our DFT code's and VASP's mean charges of an element differed by 0.01 e in the median, and by about 0.3 e at most, in perchlorates, where our DFT code's match a calculation with all the electrons."}, "notes": ["A Bader charge is not an oxidation state: in a salt it's usually smaller, and in an alloy it also counts how the atoms share the space.", "Our own script averages the atoms' charges, and gives any maximum of the density on a bond between two like atoms of a non-metal or metalloid to those atoms.", "Electrons between the atoms, as in an electride, count as an atom's unless the density has a maximum there.", "The values leave out spin–orbit coupling."], "values": {"mean_charges_e": {"Rb": 0.73, "Au": -0.75, "Pb": 0.03}, "mean_basin_volumes_Å3": {"Rb": 29.5, "Au": 35.0, "Pb": 37.6}}, "structure": {"cell": {"a": 11.501, "b": 7.083, "c": 8.321, "beta": 100.62}, "sites": [["Rb", "8f", 0.1452, 0.1275, 0.1303], ["Au", "8f", 0.1426, 0.3495, 0.4964], ["Pb", "4e", 0, 0.5843, 0.25]], "relaxed_in": "r²SCAN", "starting_structure": "a calculated one from the Alexandria database"}, "ground_state": {"method": "r²SCAN", "program": "our DFT code", "energy_above_hull_meV_per_atom": 43, "magnetic_order": "none"}, "run_times": {"this_property": ["Our DFT code, r²SCAN single point with Bader charges (10 atoms, 288 k-points): 18 s on 16 vCPUs (Intel Xeon)."]}}